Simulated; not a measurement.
{"property": "XPS core-level shifts at a defect", "host": "monoclinic ZrO₂", "formula": "ZrO2", "space_group": "P2_1/c", "defect": "Cl on a site of O next to Ge on a site of Zr", "symbol": "Cl_O–Ge_Zr(+1)", "charge": 1, "series": ["Core-level shifts of Cl in monoclinic ZrO₂", "Core-level shifts of Ge in monoclinic ZrO₂", "Core-level shifts of the host's atoms around a guest on a site of O next to Ge on a site of Zr in monoclinic ZrO₂"], "method": "Every value is calculated by DFT, and not measured, in the plane-wave PAW program VASP 6.6.1. The cell has 144 sites, on a lattice from r²SCAN in our DFT code, with one mean-value k-point, a cutoff of 410 eV, a finer grid for the density than usual and the PAW files Cl_GW, Ge_d_GW, O and Zr_sv. The start is the lowest state of this charge in an earlier search of many sites, shapes and spins, in r²SCAN and HSE06. Its relaxation is in the meta-GGA r²SCAN, as a closed shell. That state's bonds, charges and core levels are used to choose at most three atoms, within 5.5 Å of the defect. On that structure, r²SCAN, the screened hybrid HSE06 and the GGA PBEsol give each one's binding energy as the difference of two total energies (ΔSCF), without and with a whole core hole. Its electron leaves the cell, the valence electrons relax, and the atoms and the other core electrons are held. The hole has no spin, and there is no spin–orbit coupling. Such an energy holds a constant of the PAW file, so only its shift is given, from a reference in the same supercell. Our own code aligns each cell with the perfect one by its far atoms' core levels, and takes out the potential of a charged defect's images, as Kumagai and Oba's point charges (Phys. Rev. B 89, 195205) in the crystal's calculated static permittivity. Bader charges are from critic2, with the smooth valence density summed in the whole density's basins, so they can differ from all-electron ones. The warm-ups start from neutral atoms' density, which in a charged cell draws a harmless warning from VASP's mixer (BRMIX).", "definitions": "A positive shift is to a higher binding energy. It's that between two peaks of one sample, with one Fermi level, in the limit of few defects. A defect that moves the Fermi level also moves all the peaks together, which isn't counted. A charged defect's own potential is counted, with no screening by free carriers or by a nearby defect of the other sign. The initial-state part is from the Kohn–Sham core level in the ground state, and the screening part is the rest, which is negative where the electrons screen the hole better than at the reference. The final state is the one that an SCF with a closed shell reached, and there are no satellites, widths or intensities. Few atoms lie beside a dilute defect, so a shift doesn't show that its peak could be seen. A small v is a vacancy.", "lab_check": "This method missed its lab check, whose mark was a mean miss of 25%. On 36 shifts of a host's atom with one or two known bonds changed, r²SCAN's mean miss was 0.63 eV, or 56% of the measured shifts' mean size (59% in HSE06 and 52% in PBEsol). Of the 34 that were measured at 0.3 eV or more, it gave 33 the right sign and 1 almost no shift, but it gave the smaller shift of Si–H in silicon the wrong sign. All are lines of O, C, Si, Ge or As, so no metal's line was checked, and none was measured at a lone defect in a bulk crystal. They are of the same bond at a surface, at an interface or in a film, where its strain, screening and charge differ. Our shift was too large in 13 of the 14 where our defect was charged (mostly O–H), and too small in 15 of the 22 where it was neutral. On 6 shifts between two forms of a guest, mostly in heavily doped or implanted samples, r²SCAN's mean miss was 2.55 eV (89%), with every sign right. Most of that miss is from two shifts in SiO₂ between forms of opposite charge, which it made about 2.5 times too large.", "known_error": "In our tests in r²SCAN, a cell about twice as large moved 35 shifts at 16 charged defects by a mean 0.02 eV (1.5% of their mean size) and at most 0.08, and 12 shifts at 6 neutral ones by a mean 0.04 eV (6%) and at most 0.15, at a deep defect in silicon. A cutoff of 600 eV with harder PAW files for the light elements moved 20 shifts by a mean 0.01 eV (0.7%). Like atoms' core levels in the perfect cells differ by up to 0.04 eV, and mostly by under 0.01, so a shift of under 0.1 eV means little. Searching 61 defects again, with three times the random moves, found a lower state at 7 of their 183 stable charges (4%).", "notes": ["A list of an atom's neighbours stops at twelve or fourteen, and may skip mere contacts, so more atoms can lie within its range of lengths."], "lines": [{"line": "Cl 2p", "atom": "Cl1", "which": "the defect's own Cl", "neighbours_in_r²SCAN": "1 Ge at 2.32 Å, 2 Zr at 2.50 to 2.53 Å and 8 O at 2.70 to 2.99 Å", "Bader_charge_in_r²SCAN_e": -0.65, "against": "the line of Cl_O(+1) in the same crystal", "shift_eV": {"r²SCAN": -0.08, "HSE06": -0.12, "PBEsol": -0.1}, "agreement_between_methods": "The three methods don't settle the sign, as at least one is within 0.1 eV of zero. They span 0.04 eV.", "parts_in_r²SCAN_eV": {"initial_state": -0.02, "screening": -0.06}, "alignment_and_images_included_in_r²SCAN_eV": -0.09, "reference_sites_in_r²SCAN": [{"neighbours": "5 Zr at 2.43 to 3.29 Å and 9 O at 2.64 to 3.04 Å", "Bader_charge_e": -0.69}]}, {"line": "Ge 2p", "atom": "Ge2", "which": "the defect's own Ge", "neighbours_in_r²SCAN": "5 O at 1.83 to 1.96 Å and 1 Cl at 2.32 Å", "Bader_charge_in_r²SCAN_e": 2.46, "against": "the line of Ge_Zr(0) in the same crystal", "shift_eV": {"r²SCAN": 0.29, "HSE06": 0.29, "PBEsol": 0.28}, "agreement_between_methods": "The three methods agree on the sign. They span 0.01 eV, or 3% of their mean size.", "parts_in_r²SCAN_eV": {"initial_state": 0.31, "screening": -0.02}, "alignment_and_images_included_in_r²SCAN_eV": 0.23, "reference_sites_in_r²SCAN": [{"neighbours": "6 O at 1.86 to 2.18 Å", "Bader_charge_e": 2.47}]}, {"line": "O 1s", "atom": "O3", "which": "the O whose bonds the defect changes most, or one of several such, which is on or near a site of its own, 1.8 Å from the nearest part of the defect", "neighbours_in_r²SCAN": "1 Ge at 1.83 Å and 3 Zr at 2.13 to 2.30 Å", "Bader_charge_in_r²SCAN_e": -1.35, "against": "the line of O on the same kind of site in the perfect crystal", "shift_eV": {"r²SCAN": 0.95, "HSE06": 0.97, "PBEsol": 0.92}, "shift_from_the_mean_line_of_all_its_sites_eV": {"r²SCAN": 1.18, "HSE06": 1.22, "PBEsol": 1.14}, "agreement_between_methods": "The three methods agree on the sign. They span 0.05 eV, or 5% of their mean size.", "parts_in_r²SCAN_eV": {"initial_state": 0.72, "screening": 0.23}, "alignment_and_images_included_in_r²SCAN_eV": 0.13, "reference_sites_in_r²SCAN": [{"is_this_atom's": true, "share": 0.5, "neighbours": "4 Zr at 2.15 to 2.27 Å", "Bader_charge_e": -1.36, "shift_from_the_mean_eV": 0.22}, {"share": 0.5, "neighbours": "3 Zr at 2.05 to 2.16 Å", "Bader_charge_e": -1.3, "shift_from_the_mean_eV": -0.22}]}], "structure_in_r²SCAN": {"shape": "One Cl lies on a 3-fold site of O, with 1 Ge at 2.32 Å, 2 Zr at 2.50 to 2.53 Å and 9 O at 2.70 to 3.10 Å. One Ge lies 0.62 Å from a 7-fold site of Zr, with 5 O at 1.83 to 1.96 Å and 1 Cl at 2.32 Å. Those two atoms are 2.32 Å apart. The site of O that holds Cl is of kind 2 of 2, which has 3 Zr at 2.05 to 2.16 Å in the perfect crystal.", "largest_force_eV_per_Å": 0.03, "triplet_above_the_closed_shell_at_this_structure_and_k_point_eV": 4.11, "nearest_and_most_shifted_atoms": {"columns": "atom, x, y and z (Å from the defect's middle), Bader charge (e), and initial-state shift (eV; Cl 2p, Ge 2p, O 1s and Zr 3d) from its own site in the perfect crystal, or for one of the defect's own atoms from its reference", "rows": ["Cl1 -0.571 -0.884 0.489 -0.65 -0.02", "Ge2 0.571 0.884 -0.489 +2.46 +0.31", "O3 1.594 2.111 -1.377 -1.35 +0.72", "O4 -1.090 1.697 -0.484 -1.30 +0.47", "O5 1.193 1.711 1.110 -1.33 +0.44", "O6 -0.160 0.028 -2.070 -1.30 +0.38", "O7 1.953 -0.438 -0.896 -1.34 +0.32", "Zr8 -2.650 -2.266 0.358 +2.61 +0.23", "Zr9 0.104 -1.784 2.758 +2.63 +0.08", "O10 1.741 -0.833 1.885 -1.29 -0.43", "O11 -1.684 -2.820 2.212 -1.31 +0.15", "O12 -3.101 -0.697 -1.041 -1.36 +0.24", "O13 -1.157 -0.278 3.344 -1.30 +0.13", "O14 -1.302 -3.658 -0.343 -1.30 +0.22", "O15 1.116 -3.313 1.405 -1.35 +0.10", "Zr16 -2.018 0.942 -2.325 +2.67 +0.19", "O17 -3.647 -3.247 -1.263 -1.35 +0.33", "O18 -4.091 -3.321 1.378 -1.34 +0.36", "O19 0.747 -3.244 4.052 -1.35 +0.34"]}, "references": {"Cl_O(+1)": "One Cl lies 0.67 Å from a 3-fold site of O, with 3 Zr at 2.43 to 2.63 Å and 9 O at 2.64 to 3.04 Å. The site of O that holds Cl is of kind 2 of 2, which has 3 Zr at 2.05 to 2.16 Å in the perfect crystal.", "Ge_Zr(0)": "One Ge lies on a 7-fold site of Zr, with 6 O at 1.86 to 2.18 Å."}, "primitive_cell_Å": ["5.1534 0.0000 -0.0098", "0.0000 5.2249 0.0000", "-0.8617 0.0000 5.2606"], "supercell_matrix": [[-1, -2, -1], [1, -2, 1], [-2, 1, 1]], "nearest_image_Å": 12.5}, "run_times": ["r²SCAN relaxation in VASP, with core levels and a triplet's single point, 3 runs (144 atoms): 1,569 to 1,834 s each on 16 vCPUs (AMD EPYC, Intel Xeon).", "r²SCAN relaxation of the perfect cell in VASP, with core levels (144 atoms): 244 s on 16 vCPUs (Intel Xeon).", "r²SCAN single point in VASP, and its Bader charges in critic2, 4 runs (144 atoms): 287 to 491 s each on 16 vCPUs (AMD EPYC, Intel Xeon).", "r²SCAN single points without a core hole and with each, in VASP, from a semilocal warm-up, 4 runs (144 atoms): 330 to 688 s each on 16 vCPUs (AMD EPYC, Intel Xeon).", "HSE06 single point without a core hole, in VASP, from a semilocal warm-up, 4 runs (144 atoms): 681 to 1,262 s each on 16 vCPUs (AMD EPYC, Intel Xeon).", "HSE06 single point with a core hole, in VASP, from a semilocal warm-up, 7 runs (144 atoms): 877 to 2,030 s each on 16 vCPUs (AMD EPYC, Intel Xeon).", "PBEsol single points without a core hole and with each, in VASP, from a semilocal warm-up, 4 runs (144 atoms): 235 to 405 s each on 16 vCPUs (AMD EPYC, Intel Xeon).", "PBEsol single point without a core hole, in VASP, from a semilocal warm-up (144 atoms): 203 s on 16 vCPUs (AMD EPYC)."]}